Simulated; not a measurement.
{"formula": "BaCuSnSb", "space_group": "Cmcm", "property": "plasma frequency and Fermi velocity", "method": {"name": "r²SCAN+rVV10", "program": "The DFT code and BoltzTraP2 26.3.1", "known_error": "In our tests on 28 metals, its plasma frequencies missed the measured ones by 13% in the median and were mostly too high, most of all in the magnets Fe and FeSn, at 1.7 and 2.6 times the measured."}, "notes": ["BoltzTraP2 interpolated the bands from 2940 irreducible k-points. The sums over the Fermi surface are at 300 K, without spin–orbit coupling. The plasma frequency is Drude's, unscreened. All electrons are taken to have one mean free path λ, which isn't calculated. Correlations that make electrons heavier are left out."], "structure": {"cell": {"a": 4.776, "b": 18.797, "c": 4.811}, "sites": [["Ba", "4c", 0, 0.1043, 0.25], ["Cu", "4c", 0, 0.3174, 0.25], ["Sn", "4c", 0, 0.7497, 0.25], ["Sb", "4c", 0, 0.4564, 0.25]], "relaxed_in": "r²SCAN+rVV10", "starting_structure": "a calculated one, made by putting other elements into a structure from the Materials Project or the Crystallography Open Database and relaxing it with the learned potential PET-OMat"}, "values": {"plasma_frequency_eV": 3.9, "rms_fermi_velocity_1e5_m_per_s": 6.81, "resistivity_times_mean_free_path_1e-16_ohm_m2": 24.2, "lowest_plasma_frequency_eV": 1.85, "highest_plasma_frequency_eV": 4.68, "resistivity_times_mean_free_path_along_best_axis_1e-16_ohm_m2": 16.5, "resistivity_times_mean_free_path_along_worst_axis_1e-16_ohm_m2": 79.9}, "ground_state": {"method": "r²SCAN+rVV10", "program": "dft", "energy_above_hull_meV_per_atom": 31, "magnetic_order": "none"}, "notes_on_the_results": {"notes": ["The plasma frequency is 4.68 eV along c, 4.52 along a and 1.85 along b, with a root mean square of 3.90. On their own k-mesh, these sums have 0.34 states per eV and atom at the Fermi level.", "The resistivity times λ is 16.5 × 10⁻¹⁶ Ω m² along c, 19.7 along a and 79.9 along b, with a harmonic mean of 24.2."]}, "run_times": {"this_property": ["r²SCAN+rVV10 single point with band energies, 10 runs (8 atoms, 216 k-points): from 10 s (bands at 79 k-points) to 40 s (bands at 1,470 k-points) on 16 vCPUs (AMD EPYC), summing to 3.5 min.", "BoltzTraP2, band interpolation and Boltzmann transport, 5 runs (8 atoms, 5 bands): from 3 s (79 irreducible k-points) to 44 s (2,940 irreducible k-points) on 4 vCPUs (Intel Xeon), summing to 65 s.", "Together these used 60 vCPU-minutes."]}}